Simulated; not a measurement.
{"formula": "SrIn4Ga", "space_group": "Cmcm", "property": "optical response and colour of a metal", "method": {"name": "r²SCAN", "program": "dft", "known_error": "In our tests on 21 metals, its reflectance near 633 nm missed the measured one by 4 percentage points in the median, but by 19 to 28 in copper, TiN and AuAl₂, and in an earlier test by 38 in VN."}, "notes": ["The spectrum is that of independent particles, without local fields or spin–orbit coupling. The free electrons' damping isn't calculated, but taken as 0.1 eV. The transitions between bands are smeared by 0.1 eV, and their lifetimes, which would smooth peaks and dips, are left out.", "A reflectance is a flat surface's at normal incidence, and the colour is that of its mirror reflection in daylight. They and ε are means over polarisations. The film is free-standing and has that mean ε, and the sunlight is AM1.5G. The sphere is far smaller than the wavelength, and a value for a range is a mean over photon energy.", "The lowest plasmon is taken as the first energy at which ε₁ rises through zero with an ε₂ under 2, or under 5 if that zero is sharp. The strongest peak of energy loss can lie far higher. Over 8 eV ε₁ often grazes zero, so the plasmon can be many eV wide, and another zero could have counted. Its energy hasn't been tested against measurement."], "structure": {"cell": {"a": 4.454, "b": 18.118, "c": 7.952}, "sites": [["Sr", "4c", 0, 0.3803, 0.25], ["In", "4a", 0, 0, 0], ["In", "4c", 0, 0.5688, 0.25], ["In", "8f", 0, 0.1758, 0.0528], ["Ga", "4c", 0, 0.7336, 0.25]], "relaxed_in": "r²SCAN", "starting_structure": "a calculated one from the Alexandria database"}, "values": {"unscreened_plasma_energy_of_free_electrons_eV": 4.72, "least_unscreened_plasma_energy_over_polarisations_eV": 4.16, "polarisation_of_plasmon_and_onset": "along c", "lowest_plasmon_eV": 11.15, "interband_onset_eV": null, "reflectance_percent": {"450 nm": 74, "550 nm": 73, "633 nm": 73, "650 nm": 74}, "permittivity_at_633_nm": {"ε1": -19, "ε2": 25}, "interband_ε2": {"0.5 eV": 137, "0.75 eV": 96, "1 eV": 62, "1.25 eV": 46, "1.5 eV": 40, "2 eV": 25, "3 eV": 11, "5 eV": 2.4}, "plasmonic_quality_−ε1/ε2_at_633_nm": 0.75, "colour_CIELAB": {"L*": 89, "a*": 0, "b*": -1, "C*": 1}, "sunlight_absorbed_by_an_opaque_piece_percent": 24, "daylight_through_a_10_nm_film_percent": 15, "width_of_hyperbolic_range_eV": 0.0, "absorption_of_a_small_sphere_in_water_um2_per_um3": {"400 to 700 nm": 9.5, "700 to 1350 nm": 2.6}, "mean_interband_ε2_from_800_to_2500_nm": 71}, "ground_state": {"method": "r²SCAN", "program": "dft", "energy_above_hull_meV_per_atom": 78, "magnetic_order": "none"}, "notes_on_the_results": {"notes": ["The free electrons' plasma energy is 4.72 eV (4.6 along a, 4.2 along b and 5.4 along c). The plasmon is given for light polarised along c, where the crystal conducts best. With the transitions between bands, the lowest plasmon lies at 11.15 eV, where that polarisation's ε₁ rises through zero and ε₂, with the free electrons' part, is 0.18.", "For light polarised along c, the ε₂ of the transitions between bands is already over 1 at 0.3 eV, the lowest energy that is looked at, so no onset is given. A clear window, in which it stays under 1 just above the plasmon, is looked for only where the plasmon lies under 5 eV.", "At 633 nm, depending on the polarisation, it reflects 72% along a, 76% along b and 73% along c, a contrast of 4 points.", "The absorption of a small sphere of it in water has no strong, clear peak between 0.5 and 5 eV, but rises to 136 μm² per μm³ by 5 eV. The sphere's plasmon needs ε₁ near −3.5 and a small ε₂."]}, "run_times": {"this_property": ["r²SCAN single point with independent-particle optics (12 atoms, 200 k-points, 100-point k-mesh for the optics, 175 bands, k·p interpolation between the k-points): 83 s on 4 vCPUs (AMD EPYC)."]}}